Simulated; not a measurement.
{"material": "amorphous Hf₅₀Si₅₀ oxide", "family": "amorphous high-κ oxides", "design": {"base": "Hf", "second": "Si", "second_percent": 50, "third": null, "third_percent": 0, "fourth": null, "fourth_percent": 0, "nitrogen": 0}, "nominal_atomic_percent": {"Hf": 16.67, "O": 66.67, "Si": 16.67}, "method": "One cell of this glass, which learned potentials quenched from the melt and DFT then relaxed. One cell's values scatter about the glass's. Springs kept the hot anions from pairing. So fast a quench leaves more disorder than a real glass has, and the composition may really crystallise or unmix. VASP then calculated the cells in r²SCAN+rVV10 at one k-point, without spin. A cell counts as relaxed if no force is over 0.15 eV/Å. A learned potential proposes how the ions follow a strain or a field, and directions in which it slides are pinned. That can leave one cell's modulus a fifth too high. The moduli are Voigt's averages, an upper bound. Neighbours are counted within 1.32 times the cation's usual distance to its three nearest anions, and their means are over the cations. The mean bond length averages each kind of bond's median. The formation energy is from the elements' crystals and molecules, whose runs had their own cutoff and k-meshes, with no correction. The electrons' responses are plain r²SCAN's. The spectrum is of independent electrons on a finer mesh, with the empty bands raised by HSE06's shift. Tauc's line is fitted where α is 30,000 to 200,000 per cm, and no gap is given where it ends well below the cells' lowest transitions. The index is at 633 nm, from ε∞ in a finite field, with that spectrum's dispersion.", "check_against_measurements": {"summary": "Against measurements on dense films and bulk glasses of oxides and oxynitrides, this method's mean error, and its root-mean-square error in a change, were: density 1% low and 5% (45 cases); Young's modulus 18% low and 21% (29 cases); index 1% high and 3% (34 cases); dielectric constant κ 3% low and 37% (76 cases); Tauc gap 13% low and 23% (31 cases, and 1 with no value). Over amorphous materials of all sorts, they were 1% high and 2% for 50 bond lengths, and 1% high and 13% for 53 coordination numbers. No formation energy or thermal conductivity was compared.", "properties": {"density": {"bar": "met", "least_change_taken_as_resolved": "12%"}, "Young's modulus": {"bar": "missed, with an error in a change of 21% (23% among films), against a bar of 11% and 64% for predicting no change", "least_change_taken_as_resolved": "26%"}, "refractive index": {"bar": "missed, with an error in a change of 4.1% among films, against a bar of 3.5% and 19% for predicting no change", "least_change_taken_as_resolved": "7%"}, "dielectric constant κ": {"bar": "missed, with an error in a change of 37% (45% among films), against a bar of 15% and 90% for predicting no change", "least_change_taken_as_resolved": "57%"}, "Tauc gap": {"bar": "missed, with an error in a change of 23%, against a bar of 9% and 39% for predicting no change", "least_change_taken_as_resolved": "26%"}, "mean bond length": {"bar": "missed, with an error in a change of 2.7% among films, against a bar of 2% and 22% for predicting no change", "least_change_taken_as_resolved": "4%"}, "mean coordination number": {"bar": "missed, with an error in a change of 13% (15% among films), against a bar of 10% and 69% for predicting no change", "least_change_taken_as_resolved": "17%"}}}, "atoms_in_the_cell": {"Hf": 17, "O": 68, "Si": 17}, "density_g_per_cm3": 5.944, "youngs_modulus_gpa": 107.378, "mean_coordination": 5.059, "mean_bond_length_angstrom": 1.905, "formation_energy_ev_per_atom": -3.303, "static_dielectric_constant": 10.429, "refractive_index": 1.815, "tauc_gap_ev": 6.069, "bulk_modulus_gpa": 83.959, "shear_modulus_gpa": 41.722, "electronic_dielectric_constant": 3.224, "hse06_gap_between_levels_at_gamma_ev": 5.842, "failures": [], "structure_from_the_learned_potential": {"cubic_cell_side_angstrom": 10.915, "positions_angstrom": {"Hf": [[10.602, 6.511, 5.856], [8.212, 3.565, 5.797], [2.593, 1.926, 8.915], [5.079, 1.992, 3.662], [3.334, 10.199, 3.053], [5.685, 8.963, 7.637], [2.184, 1.928, 1.274], [1.325, 9.271, 8.93], [8.846, 8.64, 1.909], [8.704, 10.004, 9.901], [5.442, 7.613, 2.762], [9.993, 6.368, 10.097], [7.927, 2.054, 8.627], [2.218, 7.196, 3.801], [7.055, 4.701, 0.305], [5.6, 1.561, 10.855], [2.038, 7.243, 0.582]], "O": [[6.817, 2.174, 6.914], [5.176, 4.272, 1.022], [10.562, 10.069, 9.372], [7.915, 8.786, 8.419], [2.868, 8.806, 10.359], [7.342, 8.92, 0.372], [9.067, 7.852, 6.061], [2.293, 0.038, 8.703], [3.932, 8.357, 3.875], [5.335, 5.184, 8.859], [9.773, 2.4, 0.642], [3.217, 6.678, 8.286], [3.313, 1.379, 3.034], [2.754, 6.707, 5.631], [10.119, 9.98, 3.208], [3.398, 5.713, 10.732], [5.908, 6.082, 3.876], [6.749, 3.527, 4.439], [9.306, 1.974, 5.837], [9.712, 2.626, 8.971], [1.225, 2.713, 7.658], [1.067, 2.472, 10.469], [0.473, 8.143, 4.674], [10.135, 4.139, 2.638], [0.324, 4.616, 9.426], [5.849, 1.538, 1.824], [9.623, 8.111, 0.165], [0.617, 0.975, 2.06], [7.725, 3.761, 1.864], [5.468, 4.939, 6.22], [4.487, 2.086, 8.22], [7.717, 6.445, 10.157], [1.291, 8.179, 7.245], [9.29, 4.584, 10.749], [9.111, 1.646, 2.894], [3.827, 8.756, 7.072], [4.516, 9.014, 1.482], [0.889, 7.391, 9.89], [6.272, 8.839, 5.717], [5.551, 8.011, 9.516], [6.774, 3.107, 10.043], [4.364, 3.914, 3.867], [5.706, 10.868, 7.519], [2.879, 10.802, 1.086], [7.101, 8.844, 3.221], [6.106, 6.732, 1.014], [2.79, 4.239, 8.665], [9.242, 10.554, 1.054], [7.657, 4.351, 7.652], [4.685, 1.617, 5.582], [1.745, 10.281, 4.242], [0.846, 5.33, 6.963], [0.645, 5.851, 3.855], [3.452, 6.262, 2.204], [9.321, 5.104, 5.391], [7.835, 10.83, 5.048], [2.551, 3.853, 1.667], [10.395, 10.474, 5.749], [6.889, 6.814, 7.365], [7.448, 0.672, 10.004], [1.832, 8.405, 2.177], [5.346, 10.657, 3.871], [9.382, 6.834, 2.612], [0.466, 6.032, 1.17], [9.581, 6.647, 8.134], [4.944, 10.649, 10.299], [8.667, 0.304, 7.696], [3.638, 2.11, 10.733]], "Si": [[6.634, 9.851, 4.539], [10.038, 0.479, 2.205], [5.341, 1.447, 7.012], [6.334, 5.285, 7.549], [2.778, 7.55, 6.986], [10.558, 5.694, 2.567], [5.56, 4.693, 4.592], [1.201, 4.258, 8.063], [9.03, 0.388, 6.112], [3.747, 5.449, 9.12], [10.443, 3.268, 10.27], [8.39, 7.541, 7.471], [3.73, 4.857, 1.326], [6.629, 7.612, 10.614], [9.144, 3.029, 1.998], [3.881, 9.833, 0.215], [0.256, 9.752, 4.535]]}}, "structure_relaxed_by_dft": {"cubic_cell_side_angstrom": 10.872, "positions_angstrom": {"Hf": [[10.55, 6.515, 5.857], [8.172, 3.546, 5.758], [2.589, 1.915, 8.89], [5.066, 1.979, 3.644], [3.312, 10.157, 3.031], [5.641, 8.927, 7.614], [2.178, 1.927, 1.289], [1.334, 9.219, 8.863], [8.812, 8.612, 1.899], [8.679, 9.987, 9.844], [5.423, 7.59, 2.762], [9.954, 6.348, 10.043], [7.888, 2.073, 8.589], [2.215, 7.153, 3.781], [7.033, 4.707, 0.314], [5.587, 1.564, 10.799], [2.031, 7.22, 0.569]], "O": [[6.793, 2.171, 6.857], [5.156, 4.245, 1.024], [10.549, 10.031, 9.339], [7.86, 8.751, 8.389], [2.85, 8.77, 10.311], [7.314, 8.898, 0.361], [9.005, 7.857, 6.01], [2.322, 0.025, 8.673], [3.92, 8.333, 3.869], [5.319, 5.149, 8.841], [9.707, 2.375, 0.64], [3.205, 6.652, 8.253], [3.299, 1.378, 3.013], [2.79, 6.654, 5.595], [10.074, 9.937, 3.207], [3.38, 5.69, 10.696], [5.898, 6.054, 3.866], [6.705, 3.485, 4.399], [9.284, 1.97, 5.852], [9.679, 2.613, 8.929], [1.216, 2.679, 7.625], [1.057, 2.461, 10.436], [0.48, 8.11, 4.653], [10.116, 4.103, 2.627], [0.317, 4.606, 9.38], [5.84, 1.513, 1.81], [9.591, 8.089, 0.152], [0.611, 0.975, 2.069], [7.687, 3.769, 1.881], [5.453, 4.89, 6.199], [4.505, 2.087, 8.223], [7.698, 6.429, 10.092], [1.248, 8.096, 7.181], [9.251, 4.567, 10.719], [9.05, 1.631, 2.899], [3.768, 8.746, 7.06], [4.508, 8.974, 1.467], [0.888, 7.359, 9.827], [6.233, 8.784, 5.699], [5.497, 7.965, 9.487], [6.759, 3.115, 10.013], [4.322, 3.908, 3.832], [5.695, 10.829, 7.478], [2.868, 10.764, 1.066], [7.083, 8.816, 3.209], [6.104, 6.698, 1.013], [2.781, 4.21, 8.629], [9.213, 10.512, 1.038], [7.642, 4.316, 7.642], [4.627, 1.623, 5.565], [1.742, 10.258, 4.235], [0.864, 5.303, 6.909], [0.643, 5.824, 3.847], [3.452, 6.249, 2.204], [9.257, 5.11, 5.385], [7.819, 10.78, 5.056], [2.511, 3.86, 1.666], [10.372, 10.428, 5.758], [6.846, 6.779, 7.335], [7.412, 0.688, 9.972], [1.838, 8.39, 2.168], [5.342, 10.629, 3.865], [9.33, 6.792, 2.593], [0.466, 6.011, 1.159], [9.55, 6.635, 8.065], [4.931, 10.607, 10.228], [8.633, 0.286, 7.706], [3.619, 2.109, 10.703]], "Si": [[6.62, 9.809, 4.532], [9.99, 0.476, 2.202], [5.316, 1.449, 6.979], [6.314, 5.244, 7.529], [2.76, 7.503, 6.944], [10.519, 5.663, 2.558], [5.526, 4.663, 4.565], [1.192, 4.229, 8.014], [9.007, 0.381, 6.124], [3.731, 5.424, 9.09], [10.399, 3.252, 10.236], [8.337, 7.524, 7.421], [3.715, 4.837, 1.337], [6.604, 7.589, 10.566], [9.095, 3.014, 2.001], [3.873, 9.796, 0.198], [0.26, 9.717, 4.527]]}}, "run_times": ["melt and quench on the learned potential PET-MAD-S 1.6 (with VASP's single points, to correct its pressure), 6 runs (102 atoms): 4,829 to 7,569 s each on 4 vCPUs (AMD EPYC, Intel Xeon).", "r²SCAN+rVV10 relaxation in VASP, 6 runs (102 atoms): 262 to 833 s each on 16 vCPUs (AMD EPYC, Intel Xeon).", "r²SCAN response to a field in VASP, 4 runs (102 atoms): 853 to 3,850 s each on 16 vCPUs (AMD EPYC, Intel Xeon).", "r²SCAN+rVV10 force constants in VASP, 4 runs (102 atoms): 525 to 1,025 s each on 16 vCPUs (AMD EPYC).", "r²SCAN+rVV10 elastic constants in VASP, 6 runs (102 atoms): 899 to 1,337 s each on 16 vCPUs (AMD EPYC, Intel Xeon).", "HSE06 levels in VASP, 4 runs (102 atoms): 118 to 274 s each on 16 vCPUs (AMD EPYC, Intel Xeon).", "r²SCAN optical spectrum in VASP, 4 runs (102 atoms): 418 to 802 s each on 16 vCPUs (AMD EPYC, Intel Xeon)."]}